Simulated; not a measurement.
{"formula": "BiGaTeO6", "space_group": "P312", "property": "elastic stiffness", "method": {"name": "r²SCAN, from the stresses under strains of about 1% with the atoms relaxed, at 0 K", "program": "dft", "known_error": "In our tests of r²SCAN on semiconductors and insulators without moments, the bulk modulus was typically 6% from the measured one (167 crystals), and the shear modulus 4%, mostly too high (57)."}, "notes": ["The constants are the independent ones, in Voigt's notation, with x along a and y in the plane of a and b.", "The first three moduli are a polycrystal's, as Hill's means of Reuss's and Voigt's bounds, and they give the sound speeds and the Debye temperature. The hydrostatic bulk modulus is a single crystal's, in the limit of zero pressure. The minimum conductivity is Cahill's estimate of what vibrations alone would carry in the same solid fully disordered, at high temperature, and isn't the crystal's.", "An elastically stable crystal can still have unstable vibrations.", "The values leave out spin–orbit coupling.", "The remaining notes are on the crystal's structure and ground state.", "With spin–orbit coupling a gap in r²SCAN is usually too narrow, so it needn't be nearer the real one than the gap without."], "values": {"bulk_modulus_GPa": 151, "shear_modulus_GPa": 68.1, "young_modulus_GPa": 178, "poisson_ratio": 0.3, "elastically_stable": true, "elastic_constants_GPa": {"C11": 279, "C12": 130, "C13": 98.5, "C33": 186, "C44": 74.6, "C15": 27.7}, "density_g_per_cm3": 7.21, "hydrostatic_bulk_modulus_GPa": 147, "bulk_modulus_bounds_GPa": [147, 156], "shear_modulus_bounds_GPa": [63.6, 72.6], "universal_anisotropy_index": 0.77, "bulk_over_shear_modulus": 2.22, "young_moduli_along_x_y_z_GPa": [181, 181, 139], "linear_compressibilities_along_x_y_z_per_TPa": [1.54, 1.54, 3.73], "longitudinal_sound_speed_km_per_s": 5.79, "transverse_sound_speed_km_per_s": 3.07, "mean_sound_speed_km_per_s": 3.43, "debye_temperature_K": 436, "minimum_lattice_thermal_conductivity_W_per_m_K": 1.2}, "structure": {"cell": {"a": 5.163, "c": 5.009}, "sites": [["Bi", "1a", 0, 0, 0], ["Ga", "1d", "1/3", "2/3", 0.5], ["Te", "1f", "2/3", "1/3", 0.5], ["O", "6l", 0.3741, 0.0074, 0.2854]], "relaxed_in": "r²SCAN", "starting_structure": "a calculated one from the Open Quantum Materials Database"}, "ground_state": {"method": "r²SCAN", "program": "dft", "energy_above_hull_meV_per_atom": 0, "magnetic_order": "none"}, "notes_on_the_results": {"notes": ["The remaining notes are on the crystal's structure and ground state.", "Without spin–orbit coupling, a wide gap in r²SCAN of an oxide of Bi is typically within about 10% of the measured edge of absorption."]}, "run_times": {"this_property": ["r²SCAN relaxation in a fixed cell for the elastic constants, 4 runs (9 atoms, 6×6×6 k-mesh): from 28 s to 42 s (both of those: 8 steps) on 16 vCPUs (AMD EPYC), summing to 2.3 min.", "r²SCAN relaxation in a fixed cell for the elastic constants (9 atoms, 6×6×6 k-mesh, 2 steps): 19 s on 4 vCPUs (AMD EPYC).", "Together these used 38 vCPU-minutes."]}}